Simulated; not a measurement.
{"formula": "Sr(PF6)2", "space_group": "P-4m2", "property": "electric field gradients and quadrupole couplings", "method": {"name": "r²SCAN+rVV10", "program": "dft", "known_error": "In our tests on 74 crystals, 83 quadrupole couplings of various elements lay typically 10% from the measured ones, and within 25% four times in five, though small ones can be far off."}, "notes": ["The gradients are for atoms at rest. Vzz is the tensor's principal value of largest size. A coupling is the size of eQVzz/h, for the isotope's tabulated quadrupole moment Q (Stone, IAEA, INDC(NDS)-0833, 2021). A site's number counts its element's sites in the structure's order.", "The remaining notes are on the crystal's structure and ground state.", "The gap of a halide in r²SCAN+rVV10 is typically 25 to 35% too narrow, by our tests."], "structure": {"cell": {"a": 5.287, "c": 7.304}, "sites": [["Sr", "1a", 0, 0, 0], ["P", "2g", 0, 0.5, 0.2646], ["F", "2g", 0, 0.5, 0.0315], ["F", "2g", 0, 0.5, 0.4773], ["F", "8l", 0.2143, 0.2824, 0.2514]], "relaxed_in": "r²SCAN+rVV10", "starting_structure": "a calculated one, made by putting other elements into a structure from the Materials Project or the Crystallography Open Database and relaxing it with the learned potential PET-OMat"}, "values": {"sites": {"Sr": {"Vzz_1e21_V_per_m2": -0.62, "asymmetry": 0.0, "Vzz_axis": "along c", "isotope": "87Sr", "quadrupole_coupling_size_MHz": 4.55, "highest_NQR_line_MHz": 0.759}, "P": {"Vzz_1e21_V_per_m2": 0.27, "asymmetry": 0.05}, "F1": {"Vzz_1e21_V_per_m2": 16.3, "asymmetry": 0.36}, "F2": {"Vzz_1e21_V_per_m2": 19.5, "asymmetry": 0.01}, "F3": {"Vzz_1e21_V_per_m2": 18.5, "asymmetry": 0.16}}}, "ground_state": {"method": "r²SCAN+rVV10", "program": "dft", "energy_above_hull_meV_per_atom": 3, "magnetic_order": "none"}, "run_times": {"this_property": ["r²SCAN+rVV10 single point with electric field gradients (15 atoms, 245 k-points): 20 s on 4 vCPUs (AMD EPYC)."]}}